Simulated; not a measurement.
{"formula": "Cs2MnNp2S6", "space_group": "C2/m", "property": "orbital make-up of the electronic states", "method": {"name": "r²SCAN+rVV10, with Löwdin's projections of the states", "program": "our DFT code", "known_error": "In our tests on 61 crystals, our DFT code and VASP agreed within 0.05 eV on a centre and 1 point on a share nine times in ten, but another choice of orbitals often changes a share by 10 to 60% of itself, and typically moves a centre by 0.1 eV, or by 0.3 for an early metal's d and 0.7 for a metal's p."}, "notes": ["Our DFT code projects the states on free atoms' orbitals, made orthogonal by Löwdin's method, and our own script averages over energy, so counts and shares are approximate.", "A shell's centre is the mean energy of the middle 80% of its filled states, over all its element's atoms, and its marks are the means around their 10% and 90% points. Its count includes its share of the bonds, so a formally empty shell has one too.", "Energies are from the valence-band top, and states are counted down to −12 eV, or −17 for Cs 5p, Np 6d and S 3p. A shell may have gaps between its marks, so its centre is a mean and needn't be a level. Weight in a distant band can pull a mark far out, and the centre too.", "In reality the 5f states of Np are much changed by spin–orbit coupling and by correlation, which are left out, so their figures are only a rough guide.", "The shares of the highest filled and the lowest empty state are means over any states that are degenerate with them. Those within 0.3 eV can differ, since a flatter band nearby can outweigh that state.", "The rest of the states lies in shells that aren't named, such as most elements' outer s, or in no orbital, as between the atoms. Most metals' empty p shells aren't projected on, so their neighbours' counts and shares take in part of that weight.", "The empty d shell of Cs isn't projected on, so the other atoms' shares take in part of that weight.", "The d shell of Np is wide enough to take in part of the neighbours' states, so its weight in the filled states can be too high.", "These states are calculated without spin–orbit coupling, which would split Cs 5p.", "The remaining notes are on the crystal's structure and ground state.", "A partly filled 5f shell has several states in r²SCAN, and a calculation can end in one that is up to 0.1 eV per atom above the lowest, with another gap and another ranking of the magnetic orders.", "The ground state's moments on neptunium are the spins alone, without the orbital moments that spin–orbit coupling brings. The real moments on neptunium, and their order, may be quite different, or they may vanish.", "r²SCAN puts the filled 5f levels of neptunium too high and the empty ones too low, so the real gap may be much wider than r²SCAN's.", "r²SCAN+rVV10 can choose the wrong magnetic order, or give one to a crystal that really has none."], "structure": {"cell": {"a": 6.829, "b": 11.789, "c": 8.464, "beta": 105.22}, "sites": [["Cs", "4g", 0, 0.1648, 0], ["Mn", "2c", 0, 0, 0.5], ["Np", "4h", 0, 0.3335, 0.5], ["S", "4i", 0.2698, 0, 0.325], ["S", "8j", 0.2231, 0.165, 0.6765]], "relaxed_in": "r²SCAN+rVV10", "starting_structure": "a calculated one from the Alexandria database"}, "values": {"filled_shells": {"Cs 5p": {"electrons_per_atom": 6.0, "centre_eV": -8.52, "lower_mark_eV": -9.0, "upper_mark_eV": -8.2}, "Mn 3d": {"electrons_per_atom": 5.3, "centre_eV": -2.56, "lower_mark_eV": -3.5, "upper_mark_eV": -0.7}, "Np 6d": {"electrons_per_atom": 2.3, "centre_eV": null, "lower_mark_eV": null, "upper_mark_eV": -1.7}, "Np 5f": {"electrons_per_atom": 3.9, "centre_eV": -0.87, "lower_mark_eV": -2.1, "upper_mark_eV": -0.3}, "S 3p": {"electrons_per_atom": 4.7, "centre_eV": -2.24, "lower_mark_eV": -3.6, "upper_mark_eV": -1.0}}, "shares_within_0.3_eV_of_the_valence_band_top_percent": {"S 3p": 47, "Np 5f": 28, "Mn 3d": 19, "Np 6d": 3, "the rest": 3}, "shares_within_0.3_eV_of_the_conduction_band_bottom_percent": {"Np 5f": 84, "S 3p": 6, "Np 6d": 4, "Mn 3d": 2, "the rest": 3}, "shares_of_the_highest_filled_state_percent": {"S 3p": 53, "Mn 3d": 21, "Np 5f": 20, "Np 6d": 3, "the rest": 2}, "shares_of_the_lowest_empty_state_percent": {"Np 5f": 87, "S 3p": 4, "Np 6d": 3, "Mn 3d": 3, "the rest": 3}}, "ground_state": {"method": "r²SCAN+rVV10", "program": "our DFT code", "energy_above_hull_meV_per_atom": 21, "magnetic_order": "antiferromagnetic"}, "notes_on_the_results": {"notes": ["Part of Np 6d lies far down, among the s bands, which pull its lower mark down to −12.1 eV, and can pull its centre too, which comes out at −4.39 eV, so neither is given as a value.", "The highest energy at which Cs 5p holds most of the states is −8.12 eV, and the next band begins 3.80 eV above that."]}, "run_times": {"this_property": ["Our DFT code, r²SCAN+rVV10 single point with density of states (22 atoms, 36 k-points, 378-point k-mesh for the density of states, spin-polarised): 12 min on 16 vCPUs (Intel Xeon)."]}}